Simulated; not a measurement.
{"formula": "Ti5Ga2Sb", "space_group": "I4/mcm", "property": "orbital make-up of the electronic states", "method": {"name": "r²SCAN, with Löwdin's projections of the states", "program": "our DFT code", "known_error": "In our tests on 61 crystals, our DFT code and VASP agreed within 0.05 eV on a centre and 1 point on a share nine times in ten, but another choice of orbitals often changes a share by 10 to 60% of itself, and typically moves a centre by 0.1 eV, or by 0.3 for an early metal's d and 0.7 for a metal's p."}, "notes": ["Our DFT code projects the states on free atoms' orbitals, made orthogonal by Löwdin's method, and our own script averages over energy, so counts and shares are approximate.", "A shell's centre is the mean energy of the middle 80% of its filled states, over all its element's atoms, and its marks are the means around their 10% and 90% points. Its count includes its share of the bonds, so a formally empty shell has one too.", "Energies are from the Fermi level, and states are counted down to −17 eV. A shell may have gaps between its marks, so its centre is a mean and needn't be a level. Weight in a distant band can pull a mark far out, and the centre too.", "Densities of states are of both spins, and are converged to about 5%, except beside narrow peaks and in dips. Those at the Fermi level are averaged over about 0.1 eV, so beside a steep edge they take in its tail.", "The rest of the states lies in shells that aren't named, such as most elements' outer s, or in no orbital, as between the atoms. Most metals' empty p shells aren't projected on, so their neighbours' counts and shares take in part of that weight.", "These states are calculated without spin–orbit coupling, which would split Sb 5p.", "The remaining notes are on the crystal's structure and ground state.", "r²SCAN can give a metal moments that are too large, or that the real one lacks, and can choose the wrong order."], "caution": "The crystal's structure or ground state is in some doubt; see the notes after the results.", "values": {"filled_shells": {"Ti 3d": {"electrons_per_atom": 2.9, "centre_eV": -1.32, "lower_mark_eV": -4.2, "upper_mark_eV": -0.2}, "Ga 4s": {"electrons_per_atom": 1.2, "centre_eV": -6.69, "lower_mark_eV": -8.4, "upper_mark_eV": -3.5}, "Ga 4p": {"electrons_per_atom": 2.6, "centre_eV": -2.43, "lower_mark_eV": -6.0, "upper_mark_eV": -0.9}, "Sb 5s": {"electrons_per_atom": 1.5, "centre_eV": -10.54, "lower_mark_eV": -10.9, "upper_mark_eV": -7.8}, "Sb 5p": {"electrons_per_atom": 3.8, "centre_eV": -3.86, "lower_mark_eV": -5.2, "upper_mark_eV": -2.0}}, "states_at_the_fermi_level_per_eV_per_atom": 0.78, "mean_states_per_eV_per_atom_in_ranges_from_the_fermi_level": {"−1.5 to 0 eV": 0.98, "−0.3 to 0 eV": 1.04, "0 to 0.3 eV": 0.83, "0 to 1.5 eV": 0.77}, "shares_at_the_fermi_level_percent": {"Ti 3d": 88, "Ga 4p": 6, "Sb 5p": 1, "the rest": 5}, "states_at_the_fermi_level_per_eV_per_atom_of_its_element": {"Ti 3d": 1.1, "Ga 4s": 0.009, "Ga 4p": 0.18, "Sb 5s": 0.004, "Sb 5p": 0.059}}, "structure": {"cell": {"a": 6.83, "c": 11.797}, "sites": [["Ti", "4c", 0, 0, 0], ["Ti", "16l", 0.16, 0.66, 0.1501], ["Ga", "8h", 0.3636, 0.8636, 0], ["Sb", "4a", 0, 0, 0.25]], "relaxed_in": "r²SCAN", "starting_structure": "a calculated one from the Alexandria database"}, "ground_state": {"method": "r²SCAN", "program": "our DFT code", "energy_above_hull_meV_per_atom": 51, "magnetic_order": "ferromagnetic", "kind_of_order_is_decided_in_this_method": false}, "notes_on_the_results": {"notes": ["Within 1.5 eV of the Fermi level the density of states, per eV and atom and averaged over about 0.1 eV, is highest (1.27) at the upper end of that range. Within 1.5 eV of the Fermi level it is lowest (0.53) at +0.85 eV.", "The remaining notes are on the crystal's structure and ground state.", "The magnetic order is undecided, since the lowest states are too close to rank with confidence.", "In its magnetic order, a distortion strains the crystal by up to 0.2% and shifts atoms by up to 0.04 Å, which is averaged out in the structure that is given."]}, "run_times": {"this_property": ["Our DFT code, r²SCAN single point with density of states (16 atoms, 6×6×6 k-mesh, 11×11×11 k-mesh for the density of states, spin-polarised): 2.8 min on 16 vCPUs (Intel Xeon)."]}}